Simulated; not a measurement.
{"material": "In₀.₀₆₂₅Al₀.₆₈₇₅Ga₀.₂₅N/Al₀.₃₁₂₅Ga₀.₆₈₇₅N on GaN(0001)", "family": "junctions of wurtzite nitrides and oxides", "design": {"substrate": "GaN", "face": "0001", "first": "In0.0625Al0.6875Ga0.25N", "second": "Al0.3125Ga0.6875N"}, "junction": "In₀.₀₆₂₅Al₀.₆₈₇₅Ga₀.₂₅N/Al₀.₃₁₂₅Ga₀.₆₈₇₅N on GaN(0001)", "substrate": "GaN", "face": "0001", "method": "VASP. Each layer is strained to the substrate's lattice and relaxed in r²SCAN+rVV10. Its band edges are HSE06's, plus the shift that spin–orbit coupling gives the valence edge in r²SCAN. A superlattice of the two, relaxed in r²SCAN, lines them up. An alloy's conduction edge is the centre of its lowest unfolded valley.", "check_against_measurements": {"summary": "Against ten measured wurtzite junctions, all with GaN or ZnO as one side, changes in the barrier for holes were worse than predicting none. That comes from ScAlN on GaN, which missed a second-hand value (Jin et al., 2020, as quoted by Lonergan et al., 2026) by 0.79 eV. Our DFT code gives the same barrier within 0.01, and the cause is unchecked. Scandium was left out of these rules after that was seen. The other nine missed by 0.07 on average, where their measured barriers average only 0.11 and none is over 0.25, so they miss the bar too. Of four barriers for electrons, two came out at about half the measured value, and one at over twice it. Larger barriers are unchecked, and the gaps weren't scored.", "properties": {"barrier for electrons": {"bar": "missed, with only four measured junctions against the six needed, which were 0.18 eV off on barriers that average 0.33", "least_change_taken_as_resolved": "0.35 eV"}, "barrier for holes": {"bar": "missed, with an error in a change of 0.25 eV, or 0.09 without one junction with scandium, where predicting no change has 0.17 and the bar is half of that", "least_change_taken_as_resolved": "0.35 eV"}}, "failed": {"barrier for holes, counting one junction with scandium, which was then left out of the family": "an error in a change of 0.25 eV, against a bar of 0.09 and 0.17 for predicting no change"}}, "limits": "The atoms are at rest and the interfaces abrupt. Each layer is taken as coherent and uniform, whether or not it could be grown so. This method's gaps are mostly too small, by up to about 0.3 eV in cubic III–V compounds, 0.5 in cubic II–VI ones and 0.9 in ZnO, so it can close a narrow gap that is really open. On this polar face the layers' polarisation gives them fields. The barriers are the steps at the interfaces, without those. An alloy's small cell can split its top valence bands without any strain, which lifts its valence edge. The small cell also mixes the valleys, so the conduction edge can lie 0.3 eV above the cell's lowest level, and is then uncertain by about 0.1. The line-up is the mean over two cuts of the alloy's cell, of which the first is shown.", "definition": "A barrier is the step in energy that a carrier meets in passing from the first layer into the second, as the mean of the superlattice's two interfaces. For electrons it is the second layer's conduction edge less the first's, and for holes the first layer's valence edge less the second's.", "barriers_eV": {"HSE06": {"electrons": -0.256, "holes": -0.162}, "HSE06 with spin–orbit coupling": {"electrons": -0.256, "holes": -0.162}}, "alignment_as_calculated": "of type I, with both carriers in the second layer, though its smaller barrier is near enough to zero for the method's error to change the type", "fields_along_0001_in_the_superlattices_layers_MV_per_cm": [1.5, -1.4], "first_layer": {"material": "In0.0625Al0.6875Ga0.25N", "cell": "one special quasirandom structure of 32 atoms", "unstrained_a_by_Vegards_law_A": 3.149, "mean_strain_in_plane_percent": 1.05, "strain_along_growth_axis_percent": -0.35, "mean_tensile_stress_in_plane_GPa": 4.9, "mean_bond_lengths_A": {"Al–N": 1.907, "Ga–N": 1.96, "In–N": 2.097}, "band_gap_eV": {"HSE06": 4.215, "HSE06 with spin–orbit coupling": 4.213}, "HSE06_valleys_above_conduction_edge_eV": {"Γ": [0.0], "U": [1.53, 1.57, 1.55], "K": [2.02], "M": [2.24, 2.32, 2.2]}, "r2SCAN_splitting_of_top_two_valence_bands_by_strain_and_the_cells_low_symmetry_eV": 0.049, "structure_before_relaxing": {"cell_A": [[6.364, 0.0, 0.0], [-3.182, 5.511, 0.0], [0.0, 0.0, 10.075]], "symbols": ["In", "N", "Al", "N", "Al", "N", "Ga", "N", "Al", "N", "Ga", "N", "Al", "N", "Al", "N", "Ga", "N", "Al", "N", "Al", "N", "Al", "N", "Al", "N", "Ga", "N", "Al", "N", "Al", "N"], "positions_A": [[0.0, 1.837, 1.259], [0.0, 1.837, 3.148], [1.591, 0.919, 3.778], [1.591, 0.919, 0.63], [0.0, 1.837, 6.297], [0.0, 1.837, 8.186], [1.591, 0.919, 8.815], [1.591, 0.919, 5.667], [-1.591, 4.593, 1.259], [-1.591, 4.593, 3.148], [0.0, 3.674, 3.778], [0.0, 3.674, 0.63], [-1.591, 4.593, 6.297], [-1.591, 4.593, 8.186], [0.0, 3.674, 8.815], [0.0, 3.674, 5.667], [3.182, 1.837, 1.259], [3.182, 1.837, 3.148], [4.773, 0.919, 3.778], [4.773, 0.919, 0.63], [3.182, 1.837, 6.297], [3.182, 1.837, 8.186], [4.773, 0.919, 8.815], [4.773, 0.919, 5.667], [1.591, 4.593, 1.259], [1.591, 4.593, 3.148], [3.182, 3.674, 3.778], [3.182, 3.674, 0.63], [1.591, 4.593, 6.297], [1.591, 4.593, 8.186], [3.182, 3.674, 8.815], [3.182, 3.674, 5.667]]}, "structure_after_relaxing": {"cell_A": [[6.364, 0.0, 0.0], [-3.182, 5.511, 0.0], [0.0, 0.0, 10.102]], "symbols": ["In", "N", "Al", "N", "Al", "N", "Ga", "N", "Al", "N", "Ga", "N", "Al", "N", "Al", "N", "Ga", "N", "Al", "N", "Al", "N", "Al", "N", "Al", "N", "Ga", "N", "Al", "N", "Al", "N"], "positions_A": [[-0.01, 1.842, 1.259], [-0.0, 1.796, 3.389], [1.605, 0.905, 3.834], [1.683, 0.829, 0.6], [-0.002, 1.831, 6.29], [-0.036, 1.859, 8.207], [1.606, 0.911, 8.771], [1.602, 0.906, 5.738], [-1.58, 4.593, 1.221], [-1.586, 4.635, 3.14], [0.004, 3.701, 3.823], [-0.001, 3.816, 0.568], [-1.596, 4.588, 6.312], [-1.602, 4.546, 8.194], [-0.0, 3.694, 8.776], [0.003, 3.686, 5.779], [3.189, 1.827, 1.239], [3.186, 1.793, 3.223], [4.761, 0.904, 3.837], [4.679, 0.828, 0.538], [3.184, 1.84, 6.298], [3.217, 1.871, 8.188], [4.757, 0.909, 8.764], [4.762, 0.903, 5.735], [1.578, 4.602, 1.206], [1.588, 4.64, 3.129], [3.18, 3.684, 3.773], [3.182, 3.713, 0.63], [1.597, 4.59, 6.32], [1.601, 4.586, 8.21], [3.181, 3.676, 8.807], [3.18, 3.678, 5.739]]}}, "second_layer": {"material": "Al0.3125Ga0.6875N", "cell": "one special quasirandom structure of 32 atoms", "unstrained_a_by_Vegards_law_A": 3.157, "mean_strain_in_plane_percent": 0.79, "strain_along_growth_axis_percent": -0.25, "mean_tensile_stress_in_plane_GPa": 3.8, "mean_bond_lengths_A": {"Al–N": 1.904, "Ga–N": 1.953}, "band_gap_eV": {"HSE06": 3.796, "HSE06 with spin–orbit coupling": 3.795}, "HSE06_valleys_above_conduction_edge_eV": {"Γ": [0.0], "U": [1.82, 1.82, 1.81], "K": [2.54], "M": [2.58, 2.58, 2.59]}, "r2SCAN_splitting_of_top_two_valence_bands_by_strain_and_the_cells_low_symmetry_eV": 0.028, "structure_before_relaxing": {"cell_A": [[6.364, 0.0, 0.0], [-3.182, 5.511, 0.0], [0.0, 0.0, 10.182]], "symbols": ["Al", "N", "Ga", "N", "Al", "N", "Ga", "N", "Al", "N", "Ga", "N", "Ga", "N", "Ga", "N", "Ga", "N", "Al", "N", "Ga", "N", "Ga", "N", "Al", "N", "Ga", "N", "Ga", "N", "Ga", "N"], "positions_A": [[0.0, 1.837, 1.273], [0.0, 1.837, 3.182], [1.591, 0.919, 3.818], [1.591, 0.919, 0.636], [0.0, 1.837, 6.364], [0.0, 1.837, 8.273], [1.591, 0.919, 8.909], [1.591, 0.919, 5.727], [-1.591, 4.593, 1.273], [-1.591, 4.593, 3.182], [0.0, 3.674, 3.818], [0.0, 3.674, 0.636], [-1.591, 4.593, 6.364], [-1.591, 4.593, 8.273], [0.0, 3.674, 8.909], [0.0, 3.674, 5.727], [3.182, 1.837, 1.273], [3.182, 1.837, 3.182], [4.773, 0.919, 3.818], [4.773, 0.919, 0.636], [3.182, 1.837, 6.364], [3.182, 1.837, 8.273], [4.773, 0.919, 8.909], [4.773, 0.919, 5.727], [1.591, 4.593, 1.273], [1.591, 4.593, 3.182], [3.182, 3.674, 3.818], [3.182, 3.674, 0.636], [1.591, 4.593, 6.364], [1.591, 4.593, 8.273], [3.182, 3.674, 8.909], [3.182, 3.674, 5.727]]}, "structure_after_relaxing": {"cell_A": [[6.364, 0.0, 0.0], [-3.182, 5.511, 0.0], [0.0, 0.0, 10.204]], "symbols": ["Al", "N", "Ga", "N", "Al", "N", "Ga", "N", "Al", "N", "Ga", "N", "Ga", "N", "Ga", "N", "Ga", "N", "Al", "N", "Ga", "N", "Ga", "N", "Al", "N", "Ga", "N", "Ga", "N", "Ga", "N"], "positions_A": [[-0.003, 1.836, 1.273], [-0.037, 1.817, 3.164], [1.582, 0.918, 3.806], [1.553, 0.902, 0.685], [-0.005, 1.835, 6.351], [-0.003, 1.839, 8.25], [1.581, 0.923, 8.928], [1.556, 0.937, 5.763], [-1.589, 4.593, 1.259], [-1.589, 4.595, 3.149], [-0.0, 3.672, 3.796], [0.002, 3.67, 0.707], [-1.587, 4.592, 6.366], [-1.588, 4.591, 8.317], [0.002, 3.665, 8.939], [0.001, 3.634, 5.753], [3.185, 1.833, 1.273], [3.216, 1.814, 3.225], [4.781, 0.917, 3.802], [4.812, 0.899, 0.68], [3.189, 1.832, 6.354], [3.184, 1.836, 8.313], [4.782, 0.921, 8.93], [4.812, 0.937, 5.706], [1.589, 4.596, 1.271], [1.587, 4.636, 3.169], [3.181, 3.681, 3.795], [3.179, 3.713, 0.695], [1.589, 4.599, 6.356], [1.588, 4.593, 8.307], [3.18, 3.676, 8.939], [3.183, 3.677, 5.742]]}}, "superlattice_before_relaxing": {"cell_A": [[6.364, 0.0, 0.0], [-3.182, 5.511, 0.0], [0.0, 0.0, 30.46]], "symbols": ["In", "N", "Al", "N", "Al", "N", "Ga", "N", "Al", "N", "Ga", "N", "Al", "N", "Al", "N", "Ga", "N", "Al", "N", "Al", "N", "Al", "N", "Al", "N", "Ga", "N", "Al", "N", "Al", "N", "In", "N", "Al", "N", "Al", "N", "Ga", "N", "Ga", "N", "Al", "N", "Al", "N", "Ga", "N", "Al", "N", "Ga", "N", "Al", "N", "Ga", "N", "Al", "N", "Ga", "N", "Ga", "N", "Ga", "N", "Ga", "N", "Al", "N", "Ga", "N", "Ga", "N", "Al", "N", "Ga", "N", "Ga", "N", "Ga", "N", "Al", "N", "Ga", "N", "Al", "N", "Ga", "N", "Ga", "N", "Al", "N", "Al", "N", "Ga", "N"], "positions_A": [[-0.01, 1.842, 1.259], [-0.0, 1.796, 3.389], [1.605, 0.905, 3.834], [1.683, 0.829, 0.6], [-0.002, 1.831, 6.29], [-0.036, 1.859, 8.207], [1.606, 0.911, 8.771], [1.602, 0.906, 5.738], [-1.58, 4.593, 1.221], [-1.586, 4.635, 3.14], [0.004, 3.701, 3.823], [-0.001, 3.816, 0.568], [-1.596, 4.588, 6.312], [-1.602, 4.546, 8.194], [-0.0, 3.694, 8.776], [0.003, 3.686, 5.779], [3.189, 1.827, 1.239], [3.186, 1.793, 3.223], [4.761, 0.904, 3.837], [4.679, 0.828, 0.538], [3.184, 1.84, 6.298], [3.217, 1.871, 8.188], [4.757, 0.909, 8.764], [4.762, 0.903, 5.735], [1.578, 4.602, 1.206], [1.588, 4.64, 3.129], [3.18, 3.684, 3.773], [3.182, 3.713, 0.63], [1.597, 4.59, 6.32], [1.601, 4.586, 8.21], [3.181, 3.676, 8.807], [3.18, 3.678, 5.739], [-0.01, 1.842, 11.362], [-0.0, 1.796, 13.491], [1.605, 0.905, 13.936], [1.683, 0.829, 10.703], [-1.58, 4.593, 11.324], [-1.586, 4.635, 13.243], [0.004, 3.701, 13.925], [-0.001, 3.816, 10.67], [3.189, 1.827, 11.342], [3.186, 1.793, 13.326], [4.761, 0.904, 13.939], [4.679, 0.828, 10.641], [1.578, 4.602, 11.309], [1.588, 4.64, 13.231], [3.18, 3.684, 13.875], [3.182, 3.713, 10.732], [-0.003, 1.836, 16.426], [-0.037, 1.817, 18.318], [1.582, 0.918, 18.96], [1.553, 0.902, 15.839], [-0.005, 1.835, 21.504], [-0.003, 1.839, 23.403], [1.581, 0.923, 24.082], [1.556, 0.937, 20.916], [-1.589, 4.593, 16.413], [-1.589, 4.595, 18.303], [-0.0, 3.672, 18.949], [0.002, 3.67, 15.861], [-1.587, 4.592, 21.52], [-1.588, 4.591, 23.47], [0.002, 3.665, 24.093], [0.001, 3.634, 20.907], [3.185, 1.833, 16.426], [3.216, 1.814, 18.379], [4.781, 0.917, 18.956], [4.812, 0.899, 15.834], [3.189, 1.832, 21.508], [3.184, 1.836, 23.466], [4.782, 0.921, 24.084], [4.812, 0.937, 20.86], [1.589, 4.596, 16.425], [1.587, 4.636, 18.323], [3.181, 3.681, 18.949], [3.179, 3.713, 15.849], [1.589, 4.599, 21.509], [1.588, 4.593, 23.461], [3.18, 3.676, 24.093], [3.183, 3.677, 20.896], [-0.003, 1.836, 26.63], [-0.037, 1.817, 28.522], [1.582, 0.918, 29.164], [1.553, 0.902, 26.043], [-1.589, 4.593, 26.617], [-1.589, 4.595, 28.507], [-0.0, 3.672, 29.153], [0.002, 3.67, 26.065], [3.185, 1.833, 26.631], [3.216, 1.814, 28.583], [4.781, 0.917, 29.16], [4.812, 0.899, 26.038], [1.589, 4.596, 26.629], [1.587, 4.636, 28.527], [3.181, 3.681, 29.153], [3.179, 3.713, 26.053]]}, "superlattice_after_relaxing": {"cell_A": [[6.364, 0.0, 0.0], [-3.182, 5.511, 0.0], [0.0, 0.0, 30.46]], "symbols": ["In", "N", "Al", "N", "Al", "N", "Ga", "N", "Al", "N", "Ga", "N", "Al", "N", "Al", "N", "Ga", "N", "Al", "N", "Al", "N", "Al", "N", "Al", "N", "Ga", "N", "Al", "N", "Al", "N", "In", "N", "Al", "N", "Al", "N", "Ga", "N", "Ga", "N", "Al", "N", "Al", "N", "Ga", "N", "Al", "N", "Ga", "N", "Al", "N", "Ga", "N", "Al", "N", "Ga", "N", "Ga", "N", "Ga", "N", "Ga", "N", "Al", "N", "Ga", "N", "Ga", "N", "Al", "N", "Ga", "N", "Ga", "N", "Ga", "N", "Al", "N", "Ga", "N", "Al", "N", "Ga", "N", "Ga", "N", "Al", "N", "Al", "N", "Ga", "N"], "positions_A": [[-0.01, 1.834, 1.273], [-0.0, 1.798, 3.401], [1.605, 0.909, 3.853], [1.681, 0.824, 0.597], [-0.003, 1.834, 6.303], [-0.036, 1.86, 8.213], [1.606, 0.912, 8.779], [1.602, 0.91, 5.749], [-1.581, 4.601, 1.252], [-1.587, 4.641, 3.162], [0.004, 3.704, 3.84], [-0.002, 3.819, 0.622], [-1.597, 4.591, 6.323], [-1.602, 4.548, 8.199], [-0.0, 3.697, 8.782], [0.003, 3.688, 5.79], [3.189, 1.819, 1.249], [3.186, 1.793, 3.233], [4.761, 0.908, 3.855], [4.682, 0.823, 0.537], [3.184, 1.842, 6.311], [3.217, 1.873, 8.194], [4.757, 0.911, 8.773], [4.762, 0.906, 5.747], [1.579, 4.608, 1.238], [1.588, 4.646, 3.151], [3.18, 3.684, 3.788], [3.182, 3.717, 0.684], [1.597, 4.593, 6.333], [1.601, 4.588, 8.217], [3.181, 3.678, 8.815], [3.179, 3.679, 5.749], [-0.01, 1.845, 11.362], [0.001, 1.799, 13.484], [1.604, 0.902, 13.93], [1.684, 0.83, 10.707], [-1.579, 4.594, 11.328], [-1.585, 4.632, 13.242], [0.005, 3.7, 13.935], [-0.001, 3.819, 10.669], [3.19, 1.83, 11.349], [3.186, 1.795, 13.329], [4.764, 0.901, 13.932], [4.679, 0.829, 10.644], [1.578, 4.602, 11.312], [1.588, 4.637, 13.23], [3.181, 3.685, 13.884], [3.183, 3.715, 10.734], [-0.002, 1.821, 16.391], [-0.036, 1.808, 18.296], [1.58, 0.917, 18.952], [1.57, 0.883, 15.822], [-0.004, 1.834, 21.497], [-0.003, 1.839, 23.395], [1.579, 0.925, 24.072], [1.555, 0.937, 20.911], [-1.589, 4.591, 16.429], [-1.591, 4.591, 18.312], [0.001, 3.661, 18.937], [0.004, 3.681, 15.892], [-1.584, 4.592, 21.508], [-1.587, 4.593, 23.46], [0.001, 3.665, 24.08], [0.002, 3.63, 20.899], [3.186, 1.825, 16.427], [3.217, 1.811, 18.379], [4.784, 0.915, 18.948], [4.797, 0.878, 15.818], [3.19, 1.829, 21.498], [3.184, 1.834, 23.458], [4.783, 0.922, 24.075], [4.814, 0.938, 20.852], [1.591, 4.594, 16.441], [1.591, 4.631, 18.332], [3.181, 3.675, 18.951], [3.18, 3.713, 15.852], [1.588, 4.599, 21.497], [1.585, 4.596, 23.451], [3.179, 3.677, 24.07], [3.184, 3.674, 20.897], [-0.004, 1.841, 26.629], [-0.038, 1.823, 28.535], [1.6, 0.906, 29.123], [1.549, 0.906, 26.036], [-1.595, 4.591, 26.591], [-1.6, 4.587, 28.475], [-0.001, 3.699, 29.129], [0.001, 3.67, 26.053], [3.183, 1.845, 26.606], [3.215, 1.831, 28.554], [4.76, 0.905, 29.12], [4.812, 0.903, 26.032], [1.592, 4.594, 26.601], [1.596, 4.629, 28.493], [3.179, 3.686, 29.159], [3.178, 3.717, 26.024]]}, "run_times": ["r²SCAN+rVV10 relaxation of a strained layer in VASP, 2 runs (32 atoms): 610 to 1,805 s each on 16 vCPUs (AMD EPYC).", "r²SCAN and HSE06 levels of a strained layer in VASP, 2 runs (32 atoms): 1,306 to 1,461 s each on 16 vCPUs (AMD EPYC, Intel Xeon).", "r²SCAN levels of a strained layer, without and with spin–orbit coupling, in VASP, 2 runs (32 atoms): 455 to 585 s each on 16 vCPUs (AMD EPYC, Intel Xeon).", "r²SCAN relaxation of the superlattice in VASP, 2 runs (96 atoms): 2,121 to 2,336 s each on 60 vCPUs (AMD EPYC, Intel Xeon)."]}